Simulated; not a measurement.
{"material": "amorphous SiO₂/largely crystalline HfO₂ with an oxide layer of 75% Ti and 25% Tb", "family": "dipole layers between amorphous silica and largely crystalline hafnia", "design": {"dopant": "Tb", "codopant": "Ti", "share": 75}, "added_cations_1e14_per_cm2": {"Tb": 1.81, "Ti": 5.44}, "method": "Learned potentials made this structure. NEP89 quenched the two films, and PET-MAD relaxed them, and then, with every mass set to 25 u, melted the middle of the stack at 5000 K, held it at 3200 K for 4.5 ps, cooled it to 1400 K in 9 ps and then to 100 K, and relaxed it. r²SCAN in our DFT code at 500 eV (PAW, Γ point, dipole correction) then relaxed it for up to 12 steps, towards 0.12 eV/Å. Atoms tagged 0 stayed where the potentials put them, and those tagged 2 moved as one body. The undoped stacks' and crystalline oxides' values were calculated beforehand in our DFT code, with the same PAW files. A threshold shift is the vacuum step of a blank, which is the same stack with a layer of HfO₂, less this stack's. The learned potential is poor for open 4f shells, so it melted Y in place of Tb, and only the DFT relaxation tells the two apart. There Tb is trivalent, with its 4f electrons held in the core, so their levels are left out of the gap.", "check_against_measurements": "This method missed its check: for six elements, differences between mean shifts were 0.32 V off, where 0.25 was allowed and predicting no change gives 0.44. That supports a large change's direction, and not its size. The other quantities are unchecked. No measured shift was compared for Tb. Measured with Ti alone, in other stacks: about +0.25 V for 1 nm of its oxide (Maeng et al., Applied Physics Letters 96, 082905, 2010).", "limits": "There is no silicon channel, gate metal or fixed charge, and the layer was put at the interface by hand. The potentials have no explicit long-range electrostatics. PET-MAD's energies favour large dipoles more than r²SCAN's do, so it probably exaggerates differences between layers. The slab's free faces can set its gap. The melt's height is fixed by an assumed volume for each oxide, which the added thickness mostly repeats.", "note": "This is one small glass. Its step scatters from glass to glass by 0.6 to 1.2 V, depending on the layer, so only the mean of many is a prediction. A state's shares are as our DFT code divides it among the atoms, and another division would give other shares.", "caution": "Some of these results are doubtful; see the notes after them.", "zero_of_the_shifts": "The blank only adds HfO₂ to HfO₂, which should shift nothing, yet its vacuum step lies 0.26 ± 0.05 V from that of the stack with no layer, for an unknown cause. So the zero of these shifts is unsure by about that much, and those from the blank were mostly more negative than the measured ones. This layer's mean shift is negative from the blank and positive from the stack with no layer, so the calculation doesn't show which way it moves a threshold.", "threshold_shift_of_all_cells_V": {"mean": -0.127, "standard_error": 0.06, "cells": 128, "mean_from_the_stack_with_no_layer": 0.138}, "r2SCAN": {"vacuum_step_hafnia_less_silica_eV": -1.396, "slab_gap_eV": 2.544, "highest_filled_state_shares": {"O": 0.94, "Si": 0.0, "Hf": 0.06, "Tb": 0.0, "Ti": 0.0}, "lowest_empty_state_shares": {"O": 0.18, "Si": 0.01, "Hf": 0.01, "Tb": 0.0, "Ti": 0.8}, "threshold_shift_V": -0.128, "largest_force_left_eV_per_angstrom": 0.104, "dopants": {"Tb": {"effective_coordination_number": 4.87, "oxygen_bond_angstrom": 2.28, "share_of_its_oxygens_on_Si": 0.73, "share_of_its_oxygens_on_Hf": 0.36}, "Ti": {"effective_coordination_number": 4.96, "oxygen_bond_angstrom": 1.913, "share_of_its_oxygens_on_Si": 0.35, "share_of_its_oxygens_on_Hf": 0.57}}, "Si_O_Si_bridges": 38, "oxygens_on_one_Si": 20, "O_O_bonds": 0}, "structure_from_the_learned_potentials": {"cell_angstrom": [10.5, 10.5, 29.0], "elements": "O Si Si O O O Si O O O O Si O Si Si O Si Si O O O Si Si O O O O O O O O O Si O O O Si Si O O O Si O O O O Si O Si O Si O O O O Si O O Si Si O O Si Si O O Si O Si O O O Hf O O Hf O O Hf O O O Hf Hf Hf O O Hf O O Hf O O Hf O O O Hf O O O O O O Hf Hf O O O O O O O O O O O Hf Hf O O O O O O Hf Hf O O Hf O O Hf Hf Hf O O O O Hf O Hf Hf Hf O O O Tb O Ti O O O O O O O O Tb Ti Ti Ti O O O Ti Ti", "tags": "11011110011110101111101110110111100101000000001100000110011111001001000012212211222112212211122211111112211121121222122111212212221122222111122111111111111111111111111", "positions_angstrom": [[1.642, 2.683, 9.581], [1.606, 7.947, 9.385], [0.545, 3.571, 8.805], [2.564, 0.763, 11.751], [10.438, 4.636, 9.851], [0.16, 1.608, 12.617], [9.211, 0.935, 16.82], [4.433, 6.752, 5.218], [5.133, 9.379, 5.714], [9.507, 0.463, 10.576], [4.782, 5.366, 9.442], [0.12, 5.77, 10.985], [9.053, 8.822, 15.134], [8.955, 9.348, 6.855], [9.962, 0.23, 12.098], [5.259, 4.156, 5.274], [8.145, 4.465, 14.798], [8.126, 9.967, 14.487], [3.274, 8.93, 12.833], [7.084, 4.379, 13.503], [9.186, 5.624, 11.778], [8.358, 6.497, 8.108], [2.23, 9.623, 11.794], [6.616, 6.337, 11.709], [5.09, 1.599, 10.114], [4.256, 7.725, 7.655], [8.499, 6.692, 9.695], [0.428, 7.25, 10.287], [6.817, 6.023, 8.032], [7.073, 4.469, 16.026], [8.723, 6.021, 14.763], [8.704, 10.39, 13.049], [6.156, 0.803, 9.226], [9.848, 2.943, 7.831], [9.446, 10.3, 8.069], [2.712, 6.608, 14.013], [4.066, 5.213, 5.652], [4.325, 3.047, 15.625], [5.896, 3.523, 7.684], [5.955, 1.586, 5.759], [10.474, 4.151, 5.541], [6.244, 3.152, 6.138], [1.408, 8.662, 7.892], [2.59, 8.597, 5.651], [10.284, 9.016, 5.929], [8.441, 7.936, 7.428], [7.842, 5.727, 10.843], [4.713, 3.708, 17.097], [6.064, 0.06, 6.372], [7.864, 3.404, 5.952], [1.165, 8.214, 6.358], [2.559, 4.74, 5.204], [1.379, 4.453, 7.708], [7.578, 1.63, 8.861], [0.638, 9.586, 12.202], [1.242, 4.994, 6.156], [0.971, 6.608, 6.187], [2.557, 6.636, 9.271], [1.732, 1.536, 12.992], [8.51, 0.34, 9.313], [7.125, 10.036, 9.787], [7.158, 4.446, 10.018], [9.262, 3.897, 6.616], [3.867, 6.323, 8.445], [2.352, 9.063, 10.292], [5.434, 0.229, 7.872], [4.122, 8.143, 6.057], [4.096, 4.794, 12.157], [6.134, 4.733, 8.746], [9.126, 5.378, 7.258], [7.634, 10.082, 6.215], [3.843, 5.244, 7.251], [5.749, 0.262, 15.982], [5.476, 7.666, 21.979], [5.474, 10.39, 21.785], [2.086, 10.344, 16.063], [8.975, 7.666, 21.977], [7.227, 5.18, 23.74], [5.523, 5.686, 16.156], [6.998, 7.156, 16.558], [8.978, 10.389, 21.786], [0.224, 2.739, 23.79], [8.975, 3.887, 23.367], [0.378, 7.465, 18.519], [9.001, 2.831, 19.648], [3.724, 5.18, 23.74], [8.973, 2.415, 21.977], [3.747, 7.496, 18.471], [3.724, 7.988, 23.792], [7.225, 2.738, 23.796], [8.944, 10.067, 19.778], [0.202, 0.833, 16.18], [7.421, 1.053, 20.111], [8.976, 9.136, 23.369], [0.226, 7.988, 23.792], [0.226, 10.431, 23.743], [5.321, 6.784, 14.251], [1.871, 4.8, 19.649], [8.858, 7.49, 18.156], [5.306, 0.891, 17.9], [3.663, 6.33, 20.11], [3.757, 6.977, 16.342], [10.355, 1.176, 20.1], [0.224, 5.181, 23.74], [1.976, 3.886, 23.367], [2.068, 10.126, 19.65], [1.954, 8.461, 15.292], [7.208, 8.995, 19.794], [7.225, 10.429, 23.743], [3.726, 1.089, 20.081], [2.319, 0.67, 17.964], [8.977, 5.14, 21.783], [3.831, 3.772, 19.728], [1.976, 10.389, 21.786], [5.476, 5.14, 21.784], [5.476, 2.415, 21.98], [7.193, 3.717, 19.545], [5.476, 3.887, 23.367], [7.225, 6.551, 22.267], [4.371, 4.394, 14.706], [2.025, 8.685, 18.013], [5.475, 8.681, 18.134], [1.976, 2.414, 21.978], [9.386, 3.491, 15.015], [3.725, 2.739, 23.793], [3.725, 1.3, 22.268], [5.615, 4.802, 19.762], [7.226, 7.988, 23.794], [1.974, 5.14, 21.784], [1.975, 9.136, 23.368], [1.85, 3.376, 18.151], [2.03, 6.106, 17.977], [0.224, 6.55, 22.266], [5.476, 9.136, 23.369], [0.224, 1.3, 22.267], [1.975, 7.666, 21.976], [3.725, 10.43, 23.744], [6.563, 9.615, 14.528], [8.867, 10.237, 17.804], [3.558, 2.331, 18.306], [1.657, 4.802, 15.198], [7.224, 1.3, 22.269], [3.725, 6.551, 22.266], [5.504, 10.233, 19.597], [5.412, 6.093, 18.172], [2.972, 2.225, 16.067], [3.754, 9.062, 19.873], [0.652, 3.123, 16.281], [8.058, 0.737, 15.625], [3.707, 8.142, 14.442], [9.232, 2.352, 17.633], [1.977, 0.647, 14.269], [0.154, 6.876, 16.49], [1.304, 5.377, 12.039], [5.354, 1.919, 15.086], [2.421, 2.981, 12.929], [0.243, 9.096, 19.766], [0.008, 3.981, 19.764], [3.416, 2.768, 10.748], [6.999, 7.493, 18.599], [8.794, 7.262, 16.024], [5.688, 5.451, 12.996], [6.964, 6.43, 20.087], [0.566, 6.421, 20.125], [4.065, 9.765, 15.62], [2.561, 4.918, 13.276], [1.893, 6.492, 15.891]]}, "structure_after_r2SCAN": {"cell_angstrom": [10.5, 10.5, 29.0], "elements": "O Si Si O O O Si O O O O Si O Si Si O Si Si O O O Si Si O O O O O O O O O Si O O O Si Si O O O Si O O O O Si O Si O Si O O O O Si O O Si Si O O Si Si O O Si O Si O O O Hf O O Hf O O Hf O O O Hf Hf Hf O O Hf O O Hf O O Hf O O O Hf O O O O O O Hf Hf O O O O O O O O O O O Hf Hf O O O O O O Hf Hf O O Hf O O Hf Hf Hf O O O O Hf O Hf Hf Hf O O O Tb O Ti O O O O O O O O Tb Ti Ti Ti O O O Ti Ti", "tags": "11011110011110101111101110110111100101000000001100000110011111001001000012212211222112212211122211111112211121121222122111212212221122222111122111111111111111111111111", "positions_angstrom": [[1.642, 2.71, 9.594], [1.591, 7.956, 9.377], [0.545, 3.571, 8.805], [2.501, 0.866, 11.686], [10.38, 4.639, 9.815], [0.105, 1.772, 12.54], [8.937, 1.108, 16.695], [4.433, 6.752, 5.218], [5.133, 9.379, 5.714], [9.476, 0.64, 10.514], [4.767, 5.343, 9.436], [0.042, 5.788, 10.933], [8.776, 9.012, 15.074], [8.955, 9.348, 6.855], [9.883, 0.398, 12.043], [5.259, 4.156, 5.274], [7.903, 4.619, 14.665], [7.902, 10.167, 14.358], [3.162, 9.062, 12.787], [6.867, 4.494, 13.36], [9.125, 5.649, 11.765], [8.358, 6.497, 8.108], [2.129, 9.742, 11.733], [6.555, 6.506, 11.592], [5.104, 1.671, 10.088], [4.256, 7.725, 7.655], [8.496, 6.713, 9.685], [0.396, 7.259, 10.246], [6.817, 6.023, 8.032], [6.828, 4.609, 15.89], [8.404, 6.204, 14.628], [8.601, 10.58, 12.972], [6.149, 0.842, 9.207], [9.848, 2.943, 7.831], [9.446, 10.3, 8.069], [2.503, 6.755, 13.898], [4.066, 5.213, 5.652], [4.077, 3.175, 15.538], [5.896, 3.523, 7.684], [5.955, 1.586, 5.759], [10.474, 4.151, 5.541], [6.244, 3.152, 6.138], [1.408, 8.662, 7.892], [2.59, 8.597, 5.651], [10.284, 9.016, 5.929], [8.441, 7.936, 7.428], [7.794, 5.785, 10.83], [4.49, 3.82, 17.007], [6.064, 0.06, 6.372], [7.864, 3.404, 5.952], [1.165, 8.214, 6.358], [2.559, 4.74, 5.204], [1.379, 4.453, 7.708], [7.553, 1.664, 8.766], [0.538, 9.73, 12.14], [1.242, 4.994, 6.156], [0.971, 6.608, 6.187], [2.57, 6.66, 9.286], [1.675, 1.659, 12.91], [8.494, 0.404, 9.266], [7.13, 10.101, 9.787], [7.132, 4.474, 10.041], [9.262, 3.897, 6.616], [3.867, 6.323, 8.445], [2.291, 9.109, 10.271], [5.434, 0.229, 7.872], [4.122, 8.143, 6.057], [4.006, 4.956, 12.088], [6.134, 4.733, 8.746], [9.126, 5.378, 7.258], [7.634, 10.082, 6.215], [3.843, 5.244, 7.251], [5.5, 0.396, 15.868], [5.134, 7.781, 21.842], [5.133, 10.504, 21.649], [1.823, 10.436, 15.974], [8.634, 7.781, 21.841], [6.886, 5.295, 23.604], [5.269, 5.797, 16.063], [6.712, 7.29, 16.464], [8.636, 10.504, 21.649], [-0.117, 2.854, 23.654], [8.634, 4.002, 23.23], [0.082, 7.592, 18.376], [8.71, 2.951, 19.524], [3.383, 5.295, 23.604], [8.632, 2.53, 21.841], [3.451, 7.622, 18.352], [3.383, 8.103, 23.656], [6.883, 2.853, 23.659], [8.628, 10.15, 19.65], [-0.071, 0.931, 16.064], [7.068, 1.144, 19.984], [8.635, 9.251, 23.232], [-0.116, 8.103, 23.655], [-0.116, 10.546, 23.606], [5.122, 6.929, 14.154], [1.564, 4.935, 19.523], [8.568, 7.688, 18.026], [5.007, 1.031, 17.767], [3.324, 6.455, 19.979], [3.501, 7.096, 16.223], [10.001, 1.282, 19.967], [-0.117, 5.296, 23.604], [1.634, 4.001, 23.23], [1.771, 10.251, 19.515], [1.707, 8.577, 15.171], [6.893, 9.099, 19.694], [6.884, 10.544, 23.606], [3.406, 1.21, 19.95], [2.012, 0.823, 17.843], [8.635, 5.255, 21.646], [3.529, 3.899, 19.613], [1.634, 10.504, 21.649], [5.134, 5.255, 21.648], [5.134, 2.53, 21.843], [6.885, 3.824, 19.438], [5.134, 4.002, 23.231], [6.883, 6.666, 22.13], [4.114, 4.535, 14.645], [1.731, 8.832, 17.866], [5.187, 8.82, 18.007], [1.634, 2.529, 21.841], [9.164, 3.68, 14.866], [3.384, 2.854, 23.657], [3.383, 1.415, 22.132], [5.316, 4.912, 19.635], [6.884, 8.103, 23.658], [1.633, 5.255, 21.647], [1.634, 9.251, 23.231], [1.569, 3.538, 18.019], [1.739, 6.258, 17.843], [-0.117, 6.665, 22.13], [5.135, 9.251, 23.232], [-0.118, 1.415, 22.131], [1.633, 7.781, 21.839], [3.384, 10.545, 23.607], [6.34, 9.815, 14.356], [8.473, 10.46, 17.696], [3.263, 2.472, 18.194], [1.449, 4.938, 15.054], [6.883, 1.415, 22.132], [3.383, 6.666, 22.13], [5.217, 10.374, 19.467], [5.108, 6.224, 18.06], [2.711, 2.388, 15.969], [3.448, 9.186, 19.734], [0.425, 3.25, 16.124], [7.814, 0.946, 15.472], [3.537, 8.25, 14.377], [8.993, 2.53, 17.492], [1.831, 0.763, 14.197], [-0.138, 6.981, 16.346], [1.228, 5.39, 11.97], [5.075, 2.035, 14.969], [2.424, 3.072, 12.88], [-0.06, 9.223, 19.606], [-0.266, 4.06, 19.697], [3.451, 2.907, 10.709], [6.692, 7.624, 18.474], [8.51, 7.428, 15.908], [5.56, 5.656, 12.852], [6.651, 6.541, 19.956], [0.227, 6.539, 19.971], [3.832, 9.863, 15.558], [2.455, 5.024, 13.244], [1.631, 6.65, 15.748]]}, "notes_on_the_results": {"known_limit": "Where our DFT code holds a lanthanide's 4f shell in the core, it uses pslibrary's PAW files with an added f projector. That projector was set by agreement with VASP, so a repeat in VASP isn't wholly independent. "}, "run_times": ["melt and quench of 2 cells with the learned potential PET-MAD, 64 runs (167 atoms): 2,082 to 5,155 s each on 4 vCPUs (AMD EPYC, Intel Xeon).", "r²SCAN relaxation in our DFT code, 128 runs (167 atoms): 120 to 1,335 s each on 16 vCPUs (AMD EPYC, Intel Xeon).", "HSE06 single point in our DFT code, 4 runs (167 atoms): 457 to 1,070 s each on 16 vCPUs (AMD EPYC, Intel Xeon)."]}